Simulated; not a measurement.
{"step": "Rh(CH2CHCHCH2)(Cp)* + O* → Rh(Cp)* + CH2CHCHCH2O*", "covered_by": "O*, 14 in the cell, or 7.9 a nm²", "abbreviations": {"Cp": "cyclopentadienyl, C5H5"}, "face": "Rh(211)", "about": "Part of a network of reactions for the thermal atomic layer deposition of Rh on itself. The slab was cut from the crystal at rev-vdW-DF2's lattice (a = 3.811 Å), and is 8.4 Å thick, with its lowest 50% of atoms held. It has (111) terraces three atoms wide, between (100) steps. In rev-vdW-DF2's tests of this slab with Cl, CO and an adatom, a finer k-mesh than the energies' moved an energy of adsorption by up to 0.02 eV (1.3%), a wider cell (where the site was the same) by 0.006 eV (0.4%), and more held layers by 0.03 eV (1.7%), where the percentages are of those energies' mean size. The clean slab has no moment in rev-vdW-DF2, but r²SCAN+rVV10 has a magnetic state that is 2 meV an atom lower, which isn't used.", "method": "Plane-wave PAW DFT in our DFT code. rev-vdW-DF2 made the structures and vibrations, from starts that learned potentials proposed, and r²SCAN+rVV10, optB88-vdW and RPBE are single points on those structures. optB88-vdW is close kin to rev-vdW-DF2, so their agreement shows little. RPBE has no dispersion, so it binds large fragments too weakly, to the slab and to each other. A star marks what is adsorbed. Energies are electronic, with no zero-point energy unless they say so. PET-MAD ran with D3 dispersion. The slab is Rh120, with its lowest 60 atoms held, in a cell of 1.78 nm² by 25 Å, with a dipole correction. Its k-mesh is 2×2 shifted for structures and 2×2 shifted for energies, which are extrapolated from a Gaussian smearing of 0.2 eV. Each energy had a search for lower electronic states. rev-vdW-DF2's also tested for a magnet, and the other methods have spin only where it found one. In a bond or a structure the slab's atoms are marked (s) and the layer's (l), and z is from the slab's highest atom under the layer alone. Atoms count as bonded within 1.22 times the sum of their covalent radii plus 0.1 Å, and hollows of different stacking aren't told apart. Wavenumbers are with the slab held still, so by the reduced mass the stretch of a bond to one of its atoms is too low, by up to about half where that atom is much the lighter. The layer is held still too, so the stretch of a heavy atom's bond to one of its light atoms can be several times too low. The layer's copies are spectators, and whatever the equation names is added to them. Every structure has that same count, which stay whole on the slab but are arranged anew, and its energy is taken against the layer alone, as its own search arranged it, which needn't be the lowest way. What is added can squeeze the spectators into the rest of a small cell, which can cost more than on a wide face at this coverage. Only a metal atom that is added, bare or in a complex, may bond to spectators, and not if one of its ligands is their like. Any other bond to one counts as another species, and so as another step. Whether such a layer would form, or last at a process's temperature, isn't tested here. Each reactant and product is at its lowest found, in a cell of its own with the whole layer. But Rh(CH2CHCHCH2)(Cp)* was sought by landing the free molecule, so a lower form may lie behind a barrier. A path may pass through such a form, and the values still count from the given one.", "the_layer_alone_in_rev-vdW-DF2": {"copies_by_their_bonds": {"O to 3 Rh": 13, "O to 2 Rh": 1}}, "search": "The learned potential PET-MAD began 64 scans, tried tops in 80 further arrangements of the spectators, and refined the lowest. DFT tried 1 of its lowest paths, and a lower one may exist. Moves between sites, of the spectators too, are taken to be faster than the step.", "known_errors": ["Against 15 barriers of small molecules on Ru, Rh, Ir and NiAl, derived from measurements (three are those of functionals that match molecular beams, one of them RPBE), the mean absolute error was 0.41 eV (46% of the mean size) in rev-vdW-DF2, 0.50 (55%) in r²SCAN+rVV10, 0.35 (39%) in optB88-vdW and 0.16 (18%) in RPBE. On average rev-vdW-DF2 put the 7 from the gas 0.56 eV (77%) too low, the 5 splittings on the surface 0.29 eV (31%) too low and the 3 recombinations 0.28 eV (22%) too high. In rev-vdW-DF2, 29 differences between them of over 0.2 eV (0.87 on average) were 58% off, and 86% had the right sign. So rev-vdW-DF2 missed our pass mark (0.2 eV and 25%, with differences under 50% off and 85% right in sign). RPBE met it. Trends between faces are barely tested. No measured case had a halogen, a precursor or a large ligand, or was on Mo or a silicide.", "In all 26 whole reactions that were checked against tabulated enthalpies (of metal halides, carbonyls and RuO₄), all four methods put the way from the gaseous precursor to the film too far uphill, by a mean 1.6 to 1.9 eV a molecule (47% to 57% of the mean size). Their spread doesn't show this error, and how it's shared among the steps is unknown.", "That check is of clean faces. Among spectators only two values were checked, water's binding among O on Ru and CO's barrier to burning among O on Rh (with 0.44 of a layer, against the measured 0.5), and the mean absolute error was 0.18 eV (20% of the mean size) in rev-vdW-DF2, 0.33 (37%) in r²SCAN+rVV10, 0.18 (21%) in optB88-vdW and 0.27 (30%) in RPBE. These are too few for a pass.", "A lower arrangement may exist. A fragment that is no step's reactant has seldom had such a start.", "Of 161 random states and tops on covered faces, a search twice as long from another seed found one lower by over 0.1 eV for 29 (18%), by 1.12 eV at most, and only a higher one for 25. It found one for 1 of the 2 that had none.", "In 14 random cases with no spin in the narrower cells, VASP's r²SCAN+rVV10 gave the saddles' heights over their two ends within 0.008 eV of this program's on average (1.0% of their mean size), and 0.04 eV at worst."], "outcome": "The top is a saddle that was converged on DFT's forces, with a negative curvature along its mode. DFT relaxations from its two sides gave the structures before and after it. Those could stop at 0.05 eV/Å, so either may be a shelf and no true minimum.", "top_above_the_reactants_eV": {"covered": {"rev-vdW-DF2": 2.12, "r²SCAN+rVV10": 2.16, "optB88-vdW": 2.1, "RPBE": 1.79, "range": "0.37 eV, 18% of their mean size (0.06 eV without RPBE)"}}, "rates": {"about": "By transition-state theory, at kT/h over the highest in free energy of the top and the two sides, with no tunnelling, diffusion or count of equivalent paths. Where two fragments meet, a constant is per site, and is to be multiplied by both coverages. The adsorbate's atoms vibrate harmonically on a rigid slab, with imaginary modes and those under 50 cm⁻¹ raised to that, which understates the entropy of what is loosely bound. They leave out the layer's own vibrations and the entropy of its arrangements. The products apart have no energy here, so no rise to them is counted.", "°C": [200, 300, 400], "forward": {"rev-vdW-DF2_zero_point_change_to_the_top_eV": -0.02, "rev-vdW-DF2_prefactor_over_the_top_at_300_°C_per_s": "1.6e+14", "log10_rate_constant_per_s": {"rev-vdW-DF2": [-8.3, -4.3, -1.5], "r²SCAN+rVV10": [-8.7, -4.7, -1.8], "optB88-vdW": [-8.0, -4.1, -1.3], "RPBE": [-4.7, -1.3, 1.0], "range": [4.0, 3.4, 2.8], "range_without_RPBE": [0.7, 0.6, 0.5]}}}, "in_rev-vdW-DF2": {"apart": {"Rh(CH2CHCHCH2)(Cp)*": "Rh to 5 Rh; C to 1 Rh (×5)", "O*": "O to 3 Rh"}, "along_the_path": {"before": {"eV_against_the_top_on_the_structures_mesh": -1.1, "parting_Rh1–C9_Å": 2.2, "forming_C2–O22_Å": 3.54, "bonded": "Rh to 3 Rh; C to 1 Rh (×3); O to 3 Rh"}, "top": {"eV_against_the_top_on_the_structures_mesh": 0.0, "parting_Rh1–C9_Å": 3.19, "forming_C2–O22_Å": 2.15, "bonded": "Rh to 3 Rh; C to 1 Rh (×3); O to 2 Rh"}, "after": {"eV_against_the_top_on_the_structures_mesh": -0.88, "parting_Rh1–C9_Å": 3.14, "forming_C2–O22_Å": 1.44, "bonded": "Rh to 3 Rh; C to 1 Rh (×3); O to 2 Rh"}}, "at_the_top": {"bonds_to_the_slab_Å": {"Rh1–Rh(s)": [2.46, 2.65, 2.7], "C5–Rh(s)": [2.25], "C7–Rh(s)": [2.22], "C9–Rh(s)": [2.12], "O22–Rh(s)": [1.97, 1.97]}, "own_bonds_Å": {"C2–C5": 1.4, "C5–C7": 1.44, "C7–C9": 1.45, "Rh1–C12": 2.16, "Rh1–C14": 2.18, "C12–C14": 1.43, "Rh1–C16": 2.21, "C14–C16": 1.43, "Rh1–C18": 2.23, "C16–C18": 1.44, "Rh1–C20": 2.21, "C12–C20": 1.44, "C18–C20": 1.43}, "bader_charge_e": -0.13, "bader_charges_e": {"Rh1": 0.31, "C2": 0.04, "C5": -0.07, "C7": -0.07, "C9": -0.11, "C12": -0.06, "C14": -0.06, "C16": -0.07, "C18": -0.08, "C20": -0.07, "O22": -0.71}, "work_function_eV": {"the_layer_alone": 5.82, "with_it": 4.93}, "wavenumbers_cm-1": "282i 52 58 64 76 94 102 130 138 151 205 271 312 333 336 337 355 404 438 501 529 535 541 654 740 794 796 798 813 835 850 873 887 896 934 957 971 981 993 1022 1033 1038 1060 1099 1166 1228 1240 1324 1327 1361 1390 1400 1402 1419 1459 2989 3042 3059 3061 3065 3108 3126 3138 3140 3154 3161", "to_the_nearest_spectators_Å": ["H8–O(l) 2.28", "H10–O(l) 2.46", "H15–O(l) 2.66"]}}, "notes": ["Some of the clean face's values are from a cell of another width.", "The clean face's top is no saddle."], "run_times": ["a search for a fragment's layers with the learned potential PET-MAD (160 atoms): 5,590 s on 16 vCPUs (Intel Xeon).", "anneals by molecular dynamics, and relaxations with a learned potential, and not DFT (134 atoms): 45 s on one shared H100.", "relaxations with a learned potential, and not DFT (134 atoms): 1 s on one shared H100.", "rev-vdW-DF2 relaxation of a slab in our DFT code, 5 runs (134 atoms): 206 to 1,100 s each on 16 vCPUs (AMD EPYC, Intel Xeon).", "rev-vdW-DF2 single point on a slab in our DFT code, with a search for lower electronic states, 4 runs (134 to 156 atoms): 62 to 1,194 s each on 16 vCPUs (AMD EPYC, Intel Xeon).", "a search for a fragment's poses with the learned potential PET-MAD (141 atoms): 1,648 s on 16 vCPUs (AMD EPYC).", "a search for a step's saddles with the learned potential PET-MAD, 2 runs (142 to 156 atoms): 7,728 to 9,209 s each on 16 vCPUs (AMD EPYC).", "a search for a fragment's poses among spectators with the learned potential PET-MAD (155 atoms): 2,344 s on 16 vCPUs (AMD EPYC).", "rev-vdW-DF2 search for a saddle and its ends in our DFT code, with the learned potential PET-MAD choosing the steps (156 atoms): 3,255 s on 16 vCPUs (Intel Xeon).", "r²SCAN+rVV10 single point on a slab in our DFT code, with a search for lower electronic states, 2 runs (134 to 156 atoms): 400 to 736 s each on 16 vCPUs (AMD EPYC, Intel Xeon).", "optB88-vdW single point on a slab in our DFT code, with a search for lower electronic states, 2 runs (134 to 156 atoms): 95 to 108 s each on 16 vCPUs (AMD EPYC).", "RPBE single point on a slab in our DFT code, with a search for lower electronic states, 2 runs (134 to 156 atoms): 79 to 96 s each on 16 vCPUs (AMD EPYC).", "rev-vdW-DF2 force constants of an adsorbate by finite differences in our DFT code, 4 runs (156 atoms): 2,170 to 4,581 s each on 16 vCPUs (AMD EPYC, Intel Xeon)."]}